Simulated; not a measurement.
{"formula": "Lu2Ge2O7", "space_group": "C2/m", "property": "band gap", "method": {"name": "HSE06, without phonons or spin–orbit coupling, but for the values that name the coupling", "program": "dft"}, "values": {"band_gap_eV": 5.75, "gap_type": "direct", "valence_top_at": "Γ", "conduction_bottom_at": "Γ", "least_direct_gap_eV": 5.75, "band_gap_with_spin_orbit_eV": 5.66}, "structure": {"cell": {"a": 6.862, "b": 8.99, "c": 4.953, "beta": 102.37}, "sites": [["Lu", "4g", 0, 0.3071, 0], ["Ge", "4i", 0.231, 0, 0.4084], ["O", "2c", 0, 0, 0.5], ["O", "4i", 0.4023, 0, 0.7252], ["O", "8j", 0.2398, 0.1606, 0.211]], "relaxed_in": "r²SCAN", "starting_structure": "a calculated one from the Alexandria database"}, "ground_state": {"method": "r²SCAN", "program": "dft", "energy_above_hull_meV_per_atom": 28, "band_gap_eV": 4.5, "magnetic_order": "none"}, "notes_on_the_results": {"notes": ["The gap with spin–orbit coupling is HSE06's, less the 0.09 eV that the coupling takes from the gap in r²SCAN on this structure.", "The remaining notes are on the crystal's structure and ground state.", "The crystal lies 28 meV per atom above another structure of this formula, one built by analogy with a form of Ho₂Ge₂O₇, in space group Fd-3m.", "Another structure of this formula, a measured one (COD 1563634) in space group P4_12_12, lies 9 meV per atom below the crystal."], "on_the_method": {"known_error": "In our tests on crystals other than halides to which it gave 4 to 6 eV, HSE06 missed 14 measured band gaps by 0.4 eV on average, nearly always too narrow, and 28 edges of absorption by as much, either way."}}, "run_times": {"this_property": ["HSE06 single point with band energies (11 atoms, 36 k-points, bands at 2 k-points): 9 s on 16 vCPUs (AMD EPYC).", "r²SCAN+SOC single point with band energies (11 atoms, 75 k-points, with a search for the band edges over many further k-points): 11 s on 16 vCPUs (AMD EPYC).", "Together these used 5.3 vCPU-minutes.", "Of these, the runs added for a study of the band edges with spin–orbit coupling (methods run: r²SCAN+SOC) used 2.9 vCPU-minutes.", "A calculation may also rest on runs that weren't added for it."]}}